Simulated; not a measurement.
{"formula": "Rb2CeAcTe4", "space_group": "P2/m", "property": "band gap", "method": {"name": "HSE06, without phonons or spin–orbit coupling", "program": "dft", "known_error": "We have no test on such magnets, and in our tests on 44 magnetic insulators of 3d metals HSE06 missed the measured gap by 0.7 eV on average."}, "notes": ["Whether the gap is direct is judged in the zone of the magnetic cell, which is twice as large as the crystal's primitive cell and folds its bands.", "Spin–orbit coupling, which is left out, splits a partly filled f shell, and may change this gap markedly.", "The remaining notes are on the crystal's structure and ground state.", "r²SCAN leaves the 4f electron of trivalent Ce at the Fermi level, which can make an insulator a metal. A partly filled 4f shell has several states in r²SCAN, and a calculation can end in one that is up to 0.1 eV per atom above the lowest.", "r²SCAN+rVV10 can choose the wrong magnetic order, or give one to a crystal that really has none."], "values": {"band_gap_eV": 2.38, "gap_type": "indirect, but nearly direct", "least_direct_gap_eV": 2.4, "band_gap_with_spin_orbit_eV": null}, "structure": {"cell": {"a": 8.248, "b": 4.762, "c": 8.864, "beta": 108.06}, "sites": [["Rb", "1a", 0, 0, 0], ["Rb", "1e", 0.5, 0.5, 0], ["Ce", "1f", 0, 0.5, 0.5], ["Ac", "1g", 0.5, 0, 0.5], ["Te", "2m", 0.2281, 0, 0.7097], ["Te", "2n", 0.253, 0.5, 0.2852]], "relaxed_in": "r²SCAN+rVV10", "starting_structure": "a calculated one from the Alexandria database"}, "ground_state": {"method": "r²SCAN+rVV10", "program": "dft", "energy_above_hull_meV_per_atom": 4, "band_gap_eV": 1.08, "band_gap_with_spin_orbit_eV": 1.01, "magnetic_order": "antiferromagnetic"}, "notes_on_the_results": {"notes": ["HSE06 with spin–orbit coupling isn't set up here for magnets. The change that the coupling makes in r²SCAN+rVV10 would leave a gap of 2.31 eV, but what it does to this partly filled shell there needn't hold in HSE06."]}, "run_times": {"this_property": ["HSE06 single point with band energies (16 atoms, 6 k-points, bands at 5 k-points, spin-polarised): 4.2 min on 32 vCPUs (Intel Xeon)."]}}